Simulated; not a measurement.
{"formula": "InCrS2", "space_group": "Cm", "property": "band gap", "method": {"name": "HSE06, without phonons or spin–orbit coupling", "program": "dft", "known_error": "In our tests on 44 magnetic insulators of 3d metals, HSE06 missed the measured gap, mostly an edge of absorption, by 0.7 eV on average, and was usually too wide."}, "notes": ["Whether the gap is direct is judged in the zone of the magnetic cell, which is twice as large as the crystal's primitive cell and folds its bands.", "HSE06 can open a false gap in a magnetic chalcogenide, pnictide or intermetallic compound of V, Cr, Fe, Co or Ni that is really a metal, or make a real gap far too wide: in one of our tests three times the measured one.", "HSE06 with spin–orbit coupling isn't set up here for magnets.", "Spin–orbit coupling, which is left out, may change this gap.", "The remaining notes are on the crystal's structure and ground state.", "r²SCAN can choose the wrong magnetic order, or give one to a crystal that really has none."], "caution": "The crystal's structure or ground state is in some doubt; see the notes after the results.", "values": {"band_gap_eV": 1.45, "gap_type": "indirect", "least_direct_gap_eV": 1.82, "band_gap_with_spin_orbit_eV": null}, "structure": {"cell": {"a": 16.501, "b": 3.536, "c": 5.983, "beta": 96.98}, "sites": [["In", "2a", 0, 0, 0], ["In", "2a", 0.4068, 0, 0.5114], ["Cr", "2a", 0.2019, 0, 0.4329], ["Cr", "2a", 0.7093, 0, 0.9579], ["S", "2a", 0.1309, 0, 0.7614], ["S", "2a", 0.2907, 0, 0.1429], ["S", "2a", 0.6199, 0, 0.2478], ["S", "2a", 0.7835, 0, 0.6324]], "relaxed_in": "r²SCAN", "starting_structure": "a calculated one from the Alexandria database"}, "ground_state": {"method": "r²SCAN", "program": "dft", "energy_above_hull_meV_per_atom": 32, "band_gap_eV": 1.0, "magnetic_order": "antiferromagnetic"}, "notes_on_the_results": {"notes": ["The remaining notes are on the crystal's structure and ground state.", "The crystal's relaxation began in space group R3m with 4 atoms in the primitive cell, and didn't keep that symmetry.", "Against the structure on which the magnetic orders were first compared, the lowest one's relaxation strains the crystal by up to 1.2% and shifts atoms by up to 0.80 Å."]}, "run_times": {"this_property": ["HSE06 single point with band energies (16 atoms, 24 k-points, bands at 8 k-points, spin-polarised): 58 s on 16 vCPUs (AMD EPYC).", "PBEsol+U single point (16 atoms, 10 k-points, spin-polarised): 10 s on 4 vCPUs (AMD EPYC).", "HSE06 single point (16 atoms, 24 k-points, spin-polarised): 32 s on 16 vCPUs (AMD EPYC).", "Together these used 25 vCPU-minutes."]}}